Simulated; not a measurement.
{"formula": "SnO2", "space_group": "P4_2/mnm", "property": "a dopant's or impurity's charge states, levels and formation energy", "of": {"defect": "Cd on Sn's site"}, "series": ["Guests on Sn's site in SnO2 (P4_2/mnm)", "Cd on Sn's site in different crystals"], "results": {"r²SCAN": {"method": {"name": "r²SCAN supercell at one k-point, searched from several starting structures in PBEsol, corrected for its size, and set against HSE06's band edges, with the energies of the states that are stable or nearly so from a larger supercell of 144 atoms", "program": "VASP 6.6.1 for the supercells and the alignment of the band edges, and our DFT code for the host's permittivities, gap in HSE06 and competing phases, with our own scripts for the search, the relaxations and the size correction", "known_error": "As it's run here, against 16 measured levels of s and p elements on a site (12 in Si or Ge), this method was 0.09 eV off on average, or 7% of the gap (34% at worst), where guessing mid-gap is 31% off. That passed our mark. It gave no value for 2 more. The tests of the method as it's run here weren't blind: the calculation, and our rules for which values count, were refined after results on those cases had been seen, though nothing was fitted to them. Formation energies were checked only for 8 interstitial 3d metals in Si, and were 0.43 eV (16%) from measured ones on average, and mostly too low.", "formation_energies": "They are VASP's, all lowered by 0.10 eV, which is our DFT code's difference from it on single points at a charge of −1, each with its own elements. That is because VASP's PAW files here are lighter."}, "values": {"host_band_gap_in_HSE06_eV": 2.85, "stable_charges": [0, -1, -2], "further_charges_may_be_stable": true, "transition_levels": [{"charges": "0/-1", "above_valence_band_eV": 1.32, "below_conduction_band_eV": 1.53}, {"charges": "-1/-2", "above_valence_band_eV": 1.79, "below_conduction_band_eV": 1.06}], "formation_energy_with_fermi_level_at_valence_band_top_eV": {"0": 4.01, "-1": 5.33, "-2": 7.12}, "formation_energy_with_fermi_level_in_mid_gap_eV": 3.91, "growth_for_these_energies": {"favours_the_defect": "most", "chemical_potentials_from_elements_at_0_K_eV": {"Cd": -1.52, "Sn": -3.41}, "in_equilibrium_with": ["O₂ gas at 1000 K and 1 bar", "solid Cd₂SnO₄ from the Materials Project"]}, "unpaired_electrons": {"0": 2, "-1": 1, "-2": 0}, "capture_of_a_carrier": {"charge_before": 0, "captures": "electron", "zero_phonon_line_eV": 1.53, "relaxation_energy_eV": 0.53, "mean_phonon_energy_meV": 64, "huang_rhys_factor": 8.2, "classical_barrier_to_nonradiative_capture_eV": 0.48, "emission_peak_if_radiative_eV": 1.01, "emission_width_at_300_K_eV": 0.47}}, "bader_charges": {"method": "Bader's partition of r²SCAN's density in our DFT code, on VASP's structures and spins, in units of e. They are usually much smaller than formal charges.", "by_the_cell's_charge": {"0": {"guest": 1.55, "atom_that_it_replaces": 2.63, "nearest_neighbours": [{"element": "O", "count": 6, "mean_charge": -1.17, "in_the_perfect_crystal": -1.31}]}, "−1": {"guest": 1.48, "atom_that_it_replaces": 2.63, "nearest_neighbours": [{"element": "O", "count": 6, "mean_charge": -1.24, "in_the_perfect_crystal": -1.31}]}, "−2": {"guest": 1.38, "atom_that_it_replaces": 2.63, "nearest_neighbours": [{"element": "O", "count": 6, "mean_charge": -1.31, "in_the_perfect_crystal": -1.31}]}}}, "second_code": {"method": "Our DFT code repeated the stable states in r²SCAN as single points on VASP's structures and spins, with its own PAW files and its own energies of the elements. It then searched each for a lower electronic state, with the spin free and the atoms held. The structures, the band edges, any change in a larger supercell and any hydrogen-like estimate are taken from the first calculation, so those aren't checked.", "levels_above_valence_band": {"(0/−1)": {"VASP_eV": 1.32, "dft_eV": 1.32, "difference_as_percent_of_the_gap": 0.1}, "(−1/−2)": {"VASP_eV": 1.79, "dft_eV": 1.76, "difference_as_percent_of_the_gap": -0.9}}, "formation_energy_from_the_elements_in_mid_gap": {"VASP_eV": 5.9, "dft_eV": 5.8, "difference_as_percent": -1.7}, "search_by_charge": {"0": "It found no state more than 0.05 eV lower.", "−1": "It found no state more than 0.05 eV lower.", "−2": "It found no state more than 0.05 eV lower."}}, "g0w0": {"method": "Our DFT code ran G₀W₀ from r²SCAN, without spin–orbit coupling, on the host's own cell, with a k-mesh of 5×3×3, and on the defect's closed shells, with the supercell's 72 sites and one k-point. A closed shell's quasiparticle gives the level with the atoms held, and our own code corrects that for the cell's size, taking its charge as a point. VASP's energy of the relaxation that follows is added where an electron leaves, and subtracted where one arrives. A level that takes several electrons at once is the mean of its steps. These levels weren't converged in the cell's size or checked against measurements, and a d or f level can depend strongly on the functional from which G₀W₀ starts.", "host's_gap_eV": 3.28, "levels": {"(−1/−2)": {"r²SCAN's_level_as_percent_of_HSE06's_gap": 63, "G₀W₀'s_level_above_its_valence_band_eV": 1.43, "as_percent_of_its_gap": 44, "steps": [{"from_charge": -2, "to_charge": -1, "G₀W₀'s_level_with_the_atoms_held_eV": 0.96, "r²SCAN's_relaxation_energy_eV": 0.42, "change_in_a_larger_supercell_eV": 0.05}]}}}}, "HSE06": {"method": {"name": "HSE06 supercell at one k-point, with the atoms relaxed from where r²SCAN left them after a search in PBEsol, and corrected for its size, with r²SCAN's changes of energy in a larger supercell of 144 atoms", "program": "Our DFT code, after the semilocal runs in VASP 6.6.1, with our own scripts for the search, the relaxations and the size correction", "known_error": "As it's run here, against 18 measured levels of s and p elements on a site (13 in Si or Ge), this method was 0.08 eV off on average, or 9% of the gap (36% at worst), and mostly too high, where guessing mid-gap is 32% off. That passed our mark. The tests of the method as it's run here weren't blind: the calculation, and our rules for which values count, were refined after results on those cases had been seen, though nothing was fitted to them."}, "values": {"host_band_gap_eV": 2.86, "stable_charges": [0, -1, -2], "further_charges_may_be_stable": true, "transition_levels": [{"charges": "0/-1", "above_valence_band_eV": 0.93, "below_conduction_band_eV": 1.93}, {"charges": "-1/-2", "above_valence_band_eV": 1.29, "below_conduction_band_eV": 1.57}], "capture_of_a_carrier": {"charge_before": -1, "captures": "electron", "zero_phonon_line_eV": 1.57, "relaxation_energy_eV": 0.64, "mean_phonon_energy_meV": 70, "huang_rhys_factor": 9.2, "classical_barrier_to_nonradiative_capture_eV": 0.34, "emission_peak_if_radiative_eV": 0.93, "emission_width_at_300_K_eV": 0.53}}}, "DD-RSH-CAM": {"method": {"name": "DD-RSH-CAM supercell at one k-point, with the atoms relaxed from where r²SCAN left them after a search in PBEsol, and corrected for its size, with r²SCAN's changes of energy in a larger supercell of 144 atoms", "program": "Our DFT code, after the semilocal runs in VASP 6.6.1, with our own scripts for the search, the relaxations and the size correction", "known_error": "As it's run here, against 16 measured levels of s and p elements on a site (13 in Si or Ge), this method was 0.10 eV off on average, or 10% of the gap (42% at worst), and mostly too high, where guessing mid-gap is 31% off. That passed our mark. It gave no value for 2 more. The tests of the method as it's run here weren't blind: the calculation, and our rules for which values count, were refined after results on those cases had been seen, though nothing was fitted to them."}, "values": {"host_band_gap_eV": 4.14, "stable_charges": [0, -1, -2], "further_charges_may_be_stable": true, "transition_levels": [{"charges": "0/-1", "above_valence_band_eV": 1.7, "below_conduction_band_eV": 2.45}, {"charges": "-1/-2", "above_valence_band_eV": 1.91, "below_conduction_band_eV": 2.23}], "capture_of_a_carrier": {"charge_before": -1, "captures": "electron", "zero_phonon_line_eV": 2.23, "relaxation_energy_eV": 0.71, "mean_phonon_energy_meV": 67, "huang_rhys_factor": 10.6, "classical_barrier_to_nonradiative_capture_eV": 0.82, "emission_peak_if_radiative_eV": 1.52, "emission_width_at_300_K_eV": 0.55}}}}, "agreement": "The functionals r²SCAN, HSE06 and DD-RSH-CAM agree that this defect can turn negative (an acceptor level), and that it is stable at a charge of 0, −1 and −2. A level counts here however deep it is, and needn't dope the crystal. Further charges may be stable in each. Of the levels that can be compared, (−1/−2) differs most: r²SCAN, HSE06 and DD-RSH-CAM put it 63%, 45% and 46% of the way up their gaps, and differ by 18% of the gap. These results aren't independent: the hybrids start from r²SCAN's structures and spins, or from each other's, and try no other charge, and r²SCAN takes HSE06's band edges.", "formation_energy_from_the_elements_in_mid_gap": {"about": "The guest comes from its element at 0 K, and any atom that it replaces returns to its own, so no compound limits their chemical potentials. The Fermi level is in the middle of HSE06's gap, and each method has its own lowest charge there. The elements have r²SCAN's structures and magnetic orders in each method, but for weak moments and moves worth under 0.05 eV, and any change that r²SCAN found in a larger supercell is added in each. Unless it's noted otherwise, the r²SCAN and rev-vdW-DF2 values are VASP's, shifted by our DFT code's difference from it on single points in r²SCAN. The HSE06 value comes from the same code and supercells as its levels, with no dispersion forces. The rev-vdW-DF2 value comes from single points in VASP on r²SCAN's structures and spins, at each charge within 0.5 eV of the lowest in r²SCAN. HSE06's and rev-vdW-DF2's formation energies haven't been checked against measurements. The charge in mid-gap is −1 in r²SCAN, −2 in HSE06, −1 in rev-vdW-DF2.", "r²SCAN": {"program": "VASP, shifted towards our DFT code", "charge": -1, "energy_eV": 5.8}, "HSE06": {"program": "our DFT code", "charge": -2, "energy_eV": 5.99, "by_charge_with_fermi_level_at_valence_band_top_eV": {"0": 6.63, "−1": 7.56, "−2": 8.85}}, "rev-vdW-DF2": {"program": "VASP, shifted towards our DFT code", "charge": -1, "energy_eV": 5.67}, "agreement": {"on_the_sign": "they agree", "spread_eV": 0.32, "spread_as_percent_of_the_mean_size": 5}}, "explaining_quantities": {"about": "These are for the first supercell, and the charges that came out stable, except those whose energy is only an estimate. Each functional relaxes from the last one's structure, and stops once it's predicted to gain under 8 meV more (16 in r²SCAN, after its first step), so distances may be a few hundredths of an Å off its own minimum, or still the last one's. One k-point can split bonds that should be equal, by as much as 6% for a soft centre in a narrow gap, and so a splitting of that size doesn't show a real distortion. A guest's move off its site may be false too. Orbitals are Kohn–Sham ones at the supercell's one k-point, which misses the band edges, and count from that functional's own valence-band top with no correction for the cell's charge, so they aren't transition levels. The nearest atoms needn't all be bonded.", "host_band_edges_on_r²SCAN's_structure_with_the_mean_potentials_aligned": {"r²SCAN": {"valence_band_top_eV": 0.0, "conduction_band_bottom_eV": 1.8}, "HSE06": {"valence_band_top_eV": -0.92, "conduction_band_bottom_eV": 1.93}}, "host_static_permittivity_in_r²SCAN_principal_values": [9.6, 12.0, 12.0], "r²SCAN": {"moments_and_shares": "within VASP's atomic spheres", "nearest_atoms_of_the_replaced_atom_Å": {"O": [2.06, 2.06, 2.07, 2.07, 2.07, 2.07]}, "by_charge": {"0": {"nearest_atoms_Å": {"O": [2.13, 2.13, 2.16, 2.16, 2.16, 2.16]}, "guest_off_its_site_Å": 0.0, "largest_move_of_a_host_atom_Å": 0.1, "the_cell's_moment_μB": 2, "moment_on_the_guest_μB": 0.23, "highest_filled_orbital": {"eV": -0.07, "percent_on_the_guest": 0}, "lowest_empty_orbital": {"eV": 0.3, "percent_on_the_guest": 16}}, "-1": {"nearest_atoms_Å": {"O": [2.15, 2.15, 2.17, 2.17, 2.22, 2.23]}, "guest_off_its_site_Å": 0.0, "largest_move_of_a_host_atom_Å": 0.16, "the_cell's_moment_μB": 1, "moment_on_the_guest_μB": 0.14, "highest_filled_orbital": {"eV": 0.28, "percent_on_the_guest": 17}, "lowest_empty_orbital": {"eV": 0.43, "percent_on_the_guest": 19}}, "-2": {"nearest_atoms_Å": {"O": [2.18, 2.18, 2.24, 2.24, 2.24, 2.24]}, "guest_off_its_site_Å": 0.0, "largest_move_of_a_host_atom_Å": 0.18, "the_cell's_moment_μB": 0, "highest_filled_orbital": {"eV": 0.49, "percent_on_the_guest": 21}, "lowest_empty_orbital": {"eV": 2.97, "percent_on_the_guest": 1}}}}, "HSE06": {"moments_and_shares": "Hirshfeld's and Voronoi's, in our DFT code", "nearest_atoms_of_the_replaced_atom_Å": {"O": [2.06, 2.06, 2.06, 2.06, 2.06, 2.06]}, "by_charge": {"0": {"nearest_atoms_Å": {"O": [2.12, 2.12, 2.15, 2.15, 2.15, 2.15]}, "guest_off_its_site_Å": 0.0, "largest_move_of_a_host_atom_Å": 0.09, "the_cell's_moment_μB": 2, "moment_on_the_guest_μB": 0.26, "highest_filled_orbital": {"eV": -0.12, "percent_on_the_guest": 0}, "lowest_empty_orbital": {"eV": 1.17, "percent_on_the_guest": 15}}, "-1": {"nearest_atoms_Å": {"O": [2.15, 2.15, 2.16, 2.16, 2.23, 2.23]}, "guest_off_its_site_Å": 0.0, "largest_move_of_a_host_atom_Å": 0.16, "the_cell's_moment_μB": 1, "moment_on_the_guest_μB": 0.15, "highest_filled_orbital": {"eV": 0.39, "percent_on_the_guest": 12}, "lowest_empty_orbital": {"eV": 1.26, "percent_on_the_guest": 17}}, "-2": {"nearest_atoms_Å": {"O": [2.19, 2.19, 2.24, 2.24, 2.24, 2.24]}, "guest_off_its_site_Å": 0.0, "largest_move_of_a_host_atom_Å": 0.18, "the_cell's_moment_μB": 0, "highest_filled_orbital": {"eV": 0.45, "percent_on_the_guest": 15}, "lowest_empty_orbital": {"eV": 4.05, "percent_on_the_guest": 1}}}}, "DD-RSH-CAM": {"moments_and_shares": "Hirshfeld's and Voronoi's, in our DFT code", "nearest_atoms_of_the_replaced_atom_Å": {"O": [2.06, 2.06, 2.06, 2.06, 2.07, 2.07]}, "by_charge": {"0": {"nearest_atoms_Å": {"O": [2.14, 2.14, 2.16, 2.16, 2.16, 2.16]}, "guest_off_its_site_Å": 0.0, "largest_move_of_a_host_atom_Å": 0.1, "the_cell's_moment_μB": 2, "moment_on_the_guest_μB": 0.18, "highest_filled_orbital": {"eV": 0.15, "percent_on_the_guest": 4}, "lowest_empty_orbital": {"eV": 2.55, "percent_on_the_guest": 13}}, "-1": {"nearest_atoms_Å": {"O": [2.16, 2.16, 2.17, 2.17, 2.23, 2.23]}, "guest_off_its_site_Å": 0.0, "largest_move_of_a_host_atom_Å": 0.18, "the_cell's_moment_μB": 1, "moment_on_the_guest_μB": 0.1, "highest_filled_orbital": {"eV": 0.56, "percent_on_the_guest": 10}, "lowest_empty_orbital": {"eV": 2.54, "percent_on_the_guest": 14}}, "-2": {"nearest_atoms_Å": {"O": [2.21, 2.21, 2.25, 2.25, 2.25, 2.25]}, "guest_off_its_site_Å": 0.0, "largest_move_of_a_host_atom_Å": 0.19, "the_cell's_moment_μB": 0, "highest_filled_orbital": {"eV": 0.44, "percent_on_the_guest": 11}, "lowest_empty_orbital": {"eV": 5.39, "percent_on_the_guest": 1}}}}}, "structure": {"host": {"relaxed_in": "r²SCAN", "relaxed_by": "our DFT code", "cell": {"a": 4.759, "c": 3.201}, "sites": [["Sn", "2a", 0, 0, 0], ["O", "4f", 0.3059, 0.3059, 0]], "starting_structure": "a measured one from the Crystallography Open Database"}, "defect_in_r²SCAN": {"supercell_vectors_Å": [[9.519, 0.0, 0.0], [0.0, 9.519, 0.0], [0.0, 0.0, 9.603]], "the_16_nearest_atoms_from_the_guest_by_charge_Å": {"0": [["O", 1.5, 1.51, 0.0], ["O", -1.5, -1.51, 0.0], ["O", 0.95, -0.95, -1.69], ["O", -0.96, 0.95, 1.69], ["O", 0.96, -0.95, 1.69], ["O", -0.96, 0.95, -1.69], ["Sn", 0.0, 0.0, 3.22], ["Sn", 0.0, 0.0, -3.22], ["O", 1.46, -3.3, 0.0], ["O", -1.46, 3.3, 0.0], ["O", 3.31, -1.46, 0.0], ["O", -3.31, 1.46, 0.0], ["Sn", 2.39, 2.39, 1.61], ["Sn", -2.39, 2.39, 1.6], ["Sn", -2.39, -2.39, 1.61], ["Sn", 2.39, 2.39, -1.61]], "-1": [["O", 1.5, 1.54, 0.0], ["O", -1.51, -1.53, 0.0], ["O", 0.97, -0.93, 1.7], ["O", -0.96, 0.94, -1.7], ["O", 0.98, -0.98, -1.74], ["O", -0.99, 0.97, 1.74], ["Sn", 0.03, -0.03, -3.21], ["Sn", -0.03, 0.03, 3.21], ["O", 1.46, -3.31, 0.0], ["O", -1.46, 3.31, 0.01], ["O", 3.32, -1.47, -0.01], ["O", -3.32, 1.47, 0.01], ["Sn", 2.37, 2.38, 1.6], ["Sn", 2.39, -2.39, 1.59], ["Sn", -2.39, 2.39, -1.59], ["Sn", -2.38, -2.38, -1.6]], "-2": [["O", 1.54, 1.54, 0.0], ["O", -1.53, -1.55, 0.0], ["O", -0.98, 0.98, 1.76], ["O", 0.98, -0.98, -1.76], ["O", -0.98, 0.98, -1.76], ["O", 0.98, -0.98, 1.76], ["Sn", 0.0, 0.0, 3.19], ["Sn", 0.0, 0.0, -3.19], ["O", -1.47, 3.32, 0.0], ["O", -3.32, 1.47, 0.0], ["O", 1.47, -3.32, 0.0], ["O", 3.32, -1.47, 0.0], ["Sn", -2.37, 2.37, 1.61], ["Sn", -2.37, 2.37, -1.61], ["Sn", 2.38, -2.38, -1.61], ["Sn", 2.38, -2.38, 1.61]]}}}, "notes": {"on all the methods": ["Charges from 0 to −2 were calculated, in a supercell of 72 atoms whose images lie 9.5 Å apart. There, at one mean-value k-point, away from Γ, VASP relaxed 24 defect structures with PBEsol, and then, with r²SCAN, the best at each charge that the defect held. A relaxation stops, often at its first step in the second functional, once it is predicted to gain under 4 meV more in the first or 8 meV in the second (16 after its first step), and that gain is counted. One that runs out of steps may have up to 50 meV left. The size correction (after Kumagai and Oba) uses a static permittivity of 9.6 to 12.0 by axis. Of the structures in PBEsol, 12 began from random distortions, at charges of 0, −1 and −2. Where PBEsol left other forms near the best there, the lowest few were relaxed in r²SCAN too. That stage found no clearly lower state that is counted.", "No run was made at a positive charge, since the search stops where PBEsol shows no level of the defect's own for more holes, so such a state isn't ruled out.", "Only the nearest neighbours are listed, so longer bonds may be left out.", "Every value leaves out spin–orbit coupling, which in r²SCAN hardly changes the host's gap.", "The host was relaxed with its symmetry kept. On a coarser k-mesh that both codes took, VASP's gap with the supercell's PAW files differs from our DFT code's in HSE06 by −0.016 eV (−0.5%), and in DD-RSH-CAM by −0.038 eV (−0.9%).", "DD-RSH-CAM's share of exact exchange comes from the electronic permittivity in r²SCAN, and wasn't made self-consistent. Fitted to the screening in the random-phase approximation on r²SCAN's bands, its inverse range is 1.46 Å⁻¹.", "The search can still miss a lower structure. In 91 settled defects of a random sample, twelve further random starting structures at each charge that they held lowered the least energy at some Fermi level by over 0.1 eV in 11, in r²SCAN's first supercell. The median of those falls was 0.4 eV (17% of the gap), and the largest 1.9 eV. Counting unstable charges too, 27 of 424 states fell by over 0.1 eV. This record's values include no such further random structures.", "To scale any error here, 0.1 eV is 3.5% of this crystal's gap in HSE06. The tests and other runs of ours that the methods' notes cite mostly used earlier builds of the programs."], "on r²SCAN": ["Aligned by the mean electrostatic potential, HSE06's valence-band top lies 0.92 eV below r²SCAN's, and its conduction-band bottom 0.13 eV above r²SCAN's, whose gap is 1.80 eV with the supercell's settings. Unless it is said below, a deep level stays put while those edges move, so its depth changes by that edge's shift.", "With r²SCAN, VASP also relaxed the states that are stable or nearly so in a larger supercell, of 144 atoms whose images lie 13.5 Å apart, and corrected them likewise. That changed their energies by +0.02 eV at 0, +0.03 eV at −1, 0.00 eV at −1 with the hole trapped and +0.09 eV at −2. The results include those changes, while the structures and the relaxation that follows a capture are the first cell's. Any other charge takes the change of the nearest one that was repeated without a trapped carrier. Counting from the valence-band top, the first cell alone gave (0/−1) at 1.30 eV; (−1/−2) at 1.74 eV.", "At a charge of −2, it has 6 O at 2.18 to 2.24 Å, where Sn had 6 O at 2.06 Å. At a charge of −1, with one unpaired electron and 79% of the atoms' spin on four O and one Cd, it has 6 O at 2.15 to 2.23 Å, where Sn had 6 O at 2.06 Å. At a charge of 0, with two unpaired electrons and 79% of the atoms' spin on one Cd and six O, it has 6 O at 2.13 to 2.16 Å, where Sn had 6 O at 2.06 Å.", "At a charge of 0 the defect can capture an electron from the conduction-band bottom, which frees 1.53 eV. The atoms then move, by 1.2 amu^½ Å in mass-weighted distance, and give 0.53 eV to phonons, so the emission peaks at 1.01 eV. Of that relaxation, 0.29 eV is the correction for the cell's size, mostly for the ions' polarisation beyond it. The motion and its forces are only those within the cell. By the forces that set off that motion, the phonons' mean energy is 64 meV, and so the Huang–Rhys factor is 8.2. That makes the band 0.43 eV wide at half its height in the cold, and 0.47 eV at 300 K. The two states' parabolas cross 0.48 eV up, which is the classical barrier to capture without light. Any error in HSE06's gap passes into these energies. Stiff modes rule the phonons' mean energy, so the Huang–Rhys factor is a lower bound. In our tests of an earlier version of this method in GaN, emission peaks were 0.15 to 0.9 eV too low, or 4 to 26% of its gap.", "O₂ is taken as no richer than at 1000 K and 1 bar, and all else is at 0 K.", "HSE06 often makes so wide a gap too narrow, by a few tenths of an eV or, in the widest, by over 2 eV, so levels may lie further from one edge or both than is given, and one just inside the true gap may be missed. The edges' error also passes into the formation energies of charged states, and of those with a shallow or localised carrier.", "The chemical potentials rest on energies at 0 K in r²SCAN, by our DFT code, of the elements, the host and any competing phases, each relaxed within its symmetry and searched for lower magnetic states in small cells. Those phases were picked from lists of known and predicted crystals by earlier calculations and learned potentials' estimates, so one may have been missed. Unmeasured cells that seem to be only the host with a little of the guest weren't counted.", "Between the charges 0 and −1 this Cd's Bader charge changes by only 0.07 e, so the carriers that make that difference probably lie mostly on the host's atoms."], "on HSE06": ["Our DFT code then relaxed the perfect cell and four of the defect's structures in HSE06, on the same lattice. The perfect cell's atoms hardly moved. The valence-band top and the gap of 2.86 eV are HSE06's by our DFT code for the crystal's own cell, whose atoms were relaxed likewise, but on a k-mesh and with its symmetry kept. That widened the gap by 0.01 eV.", "At each structure's end our DFT code searched for a lower electronic state, with the net spin free. The atoms were held in that search, so it can miss a state that is lower only once they have moved. For the states that count it found none more than 0.03 eV lower.", "With r²SCAN, VASP also relaxed the states that are stable or nearly so in a larger supercell, of 144 atoms whose images lie 13.5 Å apart, and corrected them likewise. That changed their energies by +0.02 eV at 0, +0.03 eV at −1 and +0.09 eV at −2. HSE06 wasn't run in that cell, and its energies at those charges are given the same changes. Any other charge takes the change of the nearest one that was repeated without a trapped carrier. Where its own hole is spread and not trapped, that state takes the change of the one without it.", "As the Fermi level rises through the gap, the defect's charge goes from 0 to −1, then −2. (0/−1) lies 0.93 eV above the valence-band top and 1.93 eV below the conduction-band bottom. (−1/−2) lies 1.29 eV above the valence-band top and 1.57 eV below the conduction-band bottom. No positive state was found to be stable in the gap.", "Counting from the valence-band top, the study from r²SCAN's energies, in HSE06's gap of 2.85 eV on r²SCAN's structure, has (0/−1) at 1.32 eV; (−1/−2) at 1.79 eV.", "At a charge of −2, it has 6 O at 2.19 to 2.24 Å, where Sn had 6 O at 2.06 Å. At a charge of −1, with one unpaired electron and 82% of the atoms' spin on four O and one Cd, it has 6 O at 2.15 to 2.23 Å, where Sn had 6 O at 2.06 Å. At a charge of 0, with two unpaired electrons and 84% of the atoms' spin on one Cd and six O, it has 6 O at 2.12 to 2.15 Å, where Sn had 6 O at 2.06 Å.", "The defect's own relaxation in HSE06 gained 0.01 eV at 0, 0.01 eV at −1 and 0.01 eV at −2.", "At a charge of −1 the defect can capture an electron from the conduction-band bottom, which frees 1.57 eV. The atoms then move, by 1.2 amu^½ Å in mass-weighted distance, and give 0.64 eV to phonons, so the emission peaks at 0.93 eV. Of that relaxation, 0.33 eV is the correction for the cell's size, mostly for the ions' polarisation beyond it. The motion and its forces are only those within the cell. By the forces that set off that motion, the phonons' mean energy is 70 meV, and so the Huang–Rhys factor is 9.2. That makes the band 0.50 eV wide at half its height in the cold, and 0.53 eV at 300 K. The two states' parabolas cross 0.34 eV up, which is the classical barrier to capture without light. Any error in HSE06's gap passes into these energies. Stiff modes rule the phonons' mean energy, so the Huang–Rhys factor is a lower bound. This hybrid's light, as it's calculated here, wasn't checked against measurement.", "HSE06 often makes so wide a gap too narrow, by a few tenths of an eV or, in the widest, by over 2 eV, so levels may lie further from one edge or both than is given, and one just inside the true gap may be missed."], "on DD-RSH-CAM": ["Our DFT code then relaxed the perfect cell and four of the defect's structures in DD-RSH-CAM, on the same lattice. The perfect cell's atoms moved by up to 0.01 Å, which gained 0.02 eV, and the defect's structures were given the same moves beforehand. The valence-band top and the gap of 4.14 eV are DD-RSH-CAM's by our DFT code for the crystal's own cell, whose atoms were relaxed likewise, but on a k-mesh and with its symmetry kept. That widened the gap by 0.02 eV. DD-RSH-CAM's share of exact exchange falls from 100% at short range to 24% at long range, which is the inverse of the crystal's electronic permittivity, and is half way between at 0.3 Å.", "At each structure's end our DFT code searched for a lower electronic state, with the net spin free. The atoms were held in that search, so it can miss a state that is lower only once they have moved. For the states that count it found none more than 0.03 eV lower.", "With r²SCAN, VASP also relaxed the states that are stable or nearly so in a larger supercell, of 144 atoms whose images lie 13.5 Å apart, and corrected them likewise. That changed their energies by +0.02 eV at 0, +0.03 eV at −1 and +0.09 eV at −2. DD-RSH-CAM wasn't run in that cell, and its energies at those charges are given the same changes. Any other charge takes the change of the nearest one that was repeated without a trapped carrier. Where its own hole is spread and not trapped, that state takes the change of the one without it.", "As the Fermi level rises through the gap, the defect's charge goes from 0 to −1, then −2. (0/−1) lies 1.70 eV above the valence-band top and 2.45 eV below the conduction-band bottom. (−1/−2) lies 1.91 eV above the valence-band top and 2.23 eV below the conduction-band bottom. No positive state was found to be stable in the gap.", "Counting from the valence-band top, the study from r²SCAN's energies, in HSE06's gap of 2.9 eV, has (0/−1) at 1.32 eV; (−1/−2) at 1.79 eV. That puts (0/−1) 1.53 eV and (−1/−2) 1.06 eV below HSE06's conduction-band bottom.", "At a charge of −2, it has 6 O at 2.21 to 2.25 Å, where Sn had 6 O at 2.06 Å. At a charge of −1, with one unpaired electron and 59% of the atoms' spin on two O, it has 6 O at 2.16 to 2.23 Å, where Sn had 6 O at 2.06 Å. At a charge of 0, with two unpaired electrons and 88% of the atoms' spin on six O and one Cd, it has 6 O at 2.15 Å, where Sn had 6 O at 2.06 Å.", "The defect's own relaxation in DD-RSH-CAM gained 0.00 eV at 0, 0.02 eV at −1 and 0.02 eV at −2.", "At a charge of −1 the defect can capture an electron from the conduction-band bottom, which frees 2.23 eV. The atoms then move, by 1.3 amu^½ Å in mass-weighted distance, and give 0.71 eV to phonons, so the emission peaks at 1.52 eV. Of that relaxation, 0.35 eV is the correction for the cell's size, mostly for the ions' polarisation beyond it. The motion and its forces are only those within the cell. By the forces that set off that motion, the phonons' mean energy is 67 meV, and so the Huang–Rhys factor is 11. That makes the band 0.51 eV wide at half its height in the cold, and 0.55 eV at 300 K. The two states' parabolas cross 0.82 eV up, which is the classical barrier to capture without light. Any error in DD-RSH-CAM's gap passes into these energies. Stiff modes rule the phonons' mean energy, so the Huang–Rhys factor is a lower bound. This hybrid's light, as it's calculated here, wasn't checked against measurement.", "The charge −1 is stable by only 0.10 eV, which is within this method's error, so it may not be stable at all. In our tests on oxides of Zn, Cd or main-group metals, DD-RSH-CAM's gap was usually wider than the measured one, in nine of them by 0.7 eV on average. So this gap may be too wide, and levels may lie nearer one edge or both than is given.", "The search can miss holes that are trapped on separate anions, and the hybrid was given a further start for them only where its notes say so, on one choice of atoms. So a state with several holes may lie lower than any here, by some tenths of an eV or more, which would move or add levels on the valence band's side."]}, "run_times": ["HSE06 single point, with a search for lower states, in our DFT code (72 atoms): 282 s on 8 vCPUs (AMD EPYC).", "HSE06 relaxation, with a search for lower states, in our DFT code (72 atoms): 135 s on 8 vCPUs (AMD EPYC).", "HSE06 band edges of the host in our DFT code (6 atoms): 7 s on 16 vCPUs (AMD EPYC).", "HSE06 relaxation of the host's own cell in our DFT code (6 atoms): 16 s on 8 vCPUs (AMD EPYC).", "HSE06 band edges of the host in our DFT code (6 atoms): 15 s on 8 vCPUs (AMD EPYC).", "HSE06 relaxation, with a search for lower states, in our DFT code, 4 runs (72 atoms): 13 to 31 s each on one H200.", "DD-RSH-CAM single point, with a search for lower states, in our DFT code (72 atoms): 334 s on 8 vCPUs (AMD EPYC).", "DD-RSH-CAM relaxation, with a search for lower states, in our DFT code (72 atoms): 217 s on 8 vCPUs (AMD EPYC).", "DD-RSH-CAM band edges of the host in our DFT code (6 atoms): 11 s on 16 vCPUs (AMD EPYC).", "DD-RSH-CAM relaxation of the host's own cell in our DFT code (6 atoms): 16 s on 8 vCPUs (AMD EPYC).", "DD-RSH-CAM band edges of the host in our DFT code (6 atoms): 15 s on 8 vCPUs (AMD EPYC).", "DD-RSH-CAM relaxation, with a search for lower states, in our DFT code, 4 runs (72 atoms): 21 to 45 s each on one H200.", "HSE06 single point, with a search for lower states, in our DFT code (72 atoms): 12 s on one H200.", "DD-RSH-CAM single point, with a search for lower states, in our DFT code (72 atoms): 13 s on one H200.", "HSE06 single point of a reference in our DFT code, 2 runs (2 atoms): 22 to 36 s each on 8 vCPUs (AMD EPYC).", "r²SCAN single point, with a search for lower states, in our DFT code, 4 runs (72 atoms): 32 to 183 s each on 8 vCPUs (AMD EPYC, Intel Xeon).", "r²SCAN single point of a reference in our DFT code, 2 runs (2 atoms): 3 s each on 8 vCPUs (AMD EPYC).", "G₀W₀ of the host in our DFT code (6 atoms): 6 s on 16 vCPUs (AMD EPYC).", "G₀W₀ of a doped supercell in our DFT code (72 atoms): 61 s on 16 vCPUs (AMD EPYC)."]}